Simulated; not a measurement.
{"formula": "CePuH2I4", "space_group": "P-6m2", "property": "a calculation that gave no result", "of": {"calculation": "a fit to the energies of spin orders", "settings": {"transition": "Néel"}}, "method": {"name": "a fit to the energies of spin orders, for the crystal as relaxed in r²SCAN+rVV10", "program": "The DFT code for the ground state"}, "notes": ["The remaining notes are on the crystal's structure and ground state.", "r²SCAN leaves the 4f electron of trivalent Ce at the Fermi level, which can make an insulator a metal. A partly filled 4f shell has several states in r²SCAN, and a calculation can end in one that is up to 0.1 eV per atom above the lowest.", "A partly filled 5f shell has several states in r²SCAN, and a calculation can end in one that is up to 0.1 eV per atom above the lowest, with another gap and another ranking of the magnetic orders.", "r²SCAN puts the filled 5f levels of plutonium too high and the empty ones too low, so the real gap may be much wider than r²SCAN's, as it was by 1.5 to 2 eV in our tests of three dioxides. Spin–orbit coupling, which is left out, splits the 5f bands of plutonium, and may change the band gap markedly.", "r²SCAN+rVV10 can choose the wrong magnetic order, or give one to a crystal that really has none."], "caution": "The crystal's structure or ground state is in some doubt; see the notes after the results.", "structure": {"cell": {"a": 4.116, "c": 15.482}, "sites": [["Ce", "1a", 0, 0, 0], ["Pu", "1b", 0, 0, 0.5], ["H", "1c", "1/3", "2/3", 0], ["H", "1f", "2/3", "1/3", 0.5], ["I", "2h", "1/3", "2/3", 0.3622], ["I", "2i", "2/3", "1/3", 0.1409]], "relaxed_in": "r²SCAN+rVV10", "starting_structure": "a calculated one from the Open Quantum Materials Database"}, "ground_state": {"method": "r²SCAN+rVV10", "program": "dft", "energy_above_hull_meV_per_atom": 2, "magnetic_order": "antiferromagnetic", "kind_of_order_is_decided_in_this_method": false}, "notes_on_the_results": {"notes": ["The calculation in r²SCAN+rVV10 gave no ordering temperature. The couplings were to be fitted to the energies of collinear orders. 15 runs were made, in cells of up to 32 atoms, of which 5 are left out, for moments that changed their sizes or directions. The k-meshes have 24 to 98 points. The order's distortion, which is averaged out of the structure, is left out of these runs too. It lowers the calculated order, so the model can understate that order's stability and its ordering temperature. That leaves too few to fix the couplings, so there are no values. Spins that turn over or change size with their order don't follow a Heisenberg model.", "The remaining notes are on the crystal's structure and ground state.", "The ground state's moments on plutonium are the spins alone, without the orbital moments that spin–orbit coupling brings. The real moments on plutonium, and their order, may be quite different, or they may vanish.", "The magnetic order is undecided, since the states that were compared may fill their orbitals differently.", "In its magnetic order, a distortion shifts atoms by up to 0.01 Å, which is averaged out in the structure that is given."]}, "run_times": {"this_calculation": ["r²SCAN+rVV10 single point, 13 runs (spin-polarised): from 3.9 min (16 atoms, 48 k-points) to 66 min (32 atoms, 24 k-points) on 16 vCPUs (Intel Xeon), summing to 7.2 h.", "r²SCAN+rVV10 single point, 2 runs (8 atoms, 98 k-points, spin-polarised): 6.1 to 10 min each on 4 vCPUs (Intel Xeon).", "r²SCAN+rVV10 single point, with its SCF unconverged (32 atoms, 24 k-points, spin-polarised): 13 min on 16 vCPUs (Intel Xeon).", "Together these used 120 vCPU-hours."]}}